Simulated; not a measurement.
{"film": "amorphous In–Ga–Zn oxide (In:Ga:Zn = 10:1:1)", "defect": "an added H₂ molecule", "series": "H₂ molecules in amorphous In–Ga–Zn oxide (In:Ga:Zn = 10:1:1), from site to site", "method": "Plane-wave PAW DFT in our DFT code, at the one k-point (¼, ¼, ¼) and at the film's own fixed lattice. r²SCAN found the structures, with the middle of a smooth cutoff at 330 eV in the searches and then at 540 eV. HSE06, DD-PBE0 and HISS are single points at those structures, at 510 eV. DD-PBE0 has 1/ε∞ = 0.25 of exact exchange, by the film's calculated ε∞, and HISS is a double range-separated hybrid. An even number of electrons was relaxed without spin, and then tested for a lower magnetic state in r²SCAN, but in the hybrids only at saddles with a narrow gap. \"HSE06, relaxed\" is no single point, but has each structure converged again in HSE06. At each charge DFT relaxed starting structures about the site, and for a full shell that stayed there a learned potential proposed more. The lowest form at the site was taken, which needn't be the lowest in the cell. Where hops were searched, it then settled, step by step, into any lower minimum that it reaches with its electrons kept, either over less than 0.2 eV or, if that minimum is no hop away, by a way no higher than its lowest hop. Values are for the settled form unless they say otherwise. Only intact H₂ was searched, and a split pair may lie lower. Its turning is treated as a harmonic vibration, which is crude in a wide void. A formation energy has the Fermi level at the conduction edge, counts O from ½O₂ and H from ½H₂ at rest, and has Kumagai and Oba's correction for a charge's images. A level (q/q′) is the Fermi level at which those charges tie. Levels are counted from the same method's conduction edge in the perfect cell, with its atoms at rest, so a negative one is in the gap and a positive one in the band. That edge is at Γ, from a 2×2×2 mesh. Electrons that spread over more than a quarter of the atoms are the band's, and give no value. Atoms' shares and charges, lengths and harmonic wavenumbers are r²SCAN's. A free energy adds the ideal gas and three modes for each atom that comes or goes, and no other change in the film's vibrations or edges. To see whether the glass itself had relaxed, each full shell's form was undone, with any missing O put back in the best of up to 25 holes. A form one hop away wasn't, and may include such a gain. It's the end of one of the lowest few hops, and others may end lower. In, Ga and Zn count as bonded to O within 2.65, 2.35 and 2.5 Å, and to H within 2.45, 2.2 and 2.25. A bond to O is broken or made if it passes that by 0.15 Å on both sides. Coordinates are in Å from the O, the vacant site, the H or the middle of two H.", "film's_making": "The film is modelled by 7 cubic, periodic and stoichiometric cells of 177 atoms, with no surface and no hydrogen of their own. A learned potential cooled each from a melt, at 30 K/ps from 1,900 to 700 K, at no pressure. Most compositions were cooled more slowly, but those like this one then tend to crystallise. 1 more of this film's cells was dropped for beginning to crystallise. r²SCAN relaxed the cells to zero pressure, though a cube keeps a shear stress of about 1 GPa, and aged them: it put a vacancy (neutral, and +2) or a proton at each O, or a hydride beside each metal atom, relaxed, undid that and relaxed again, and kept any form that was over 0.04 eV lower with no O–O or metal–metal bond. A wider search can still find lower ones. A sputtered or ALD film isn't made so, and its structure may differ.", "known_errors": "At 34 sites r²SCAN's search was repeated with twice the effort and another seed. Of their 60 forms, 49 kept their energy within 0.05 eV. Seven came out lower, by up to 0.4 eV (about 30% of r²SCAN's gap), and four higher, by up to 0.75. Forms in five compositions were relaxed again in cells eight times as large, in r²SCAN at the lower cutoff and with no new search. Some bare vacancies then gave their electrons to the band, and fell by 0.4 to 1.5 eV (30% of r²SCAN's gap or more), so the small cell can hold forms that a film wouldn't. They were all three neutral ones whose filled level lay within 0.3 eV of the conduction edge, three of 13 from there to 0.7, and seven of nine at +1 within 0.6, but none of 13 deeper forms. With electrons kept at the defect, 39 levels moved by 0.05 eV (root mean square; 4% of that gap), and 81 formation energies by 0.06, but 20 others, in which more than five atoms move over 0.5 Å, by 0.18 (15%). At the same structures, 16 r²SCAN levels differed in VASP by 0.04 eV, and 40 formation energies by 0.07 (root mean squares; 3 and 5% of the gap). From each method's conduction edge, 29 levels lay on average 0.57 eV higher in r²SCAN than in the RPA with G₀W₀'s edge, and 0.40 higher in HSE06 (19 and 14% of G₀W₀'s gap). DD-PBE0's and HISS's differed from the RPA's by 2 and 5% of it (root mean squares), though their gaps are 17% wider.", "lab_check": "We found no measured energy of H₂ in such a film, so that is unchecked. In crystalline ZnO, r²SCAN's harmonic H–H stretch was 1.4% under the one that measured lines imply.", "cell": {"atoms": "In60 Ga6 Zn6 O105", "side_Å": 13.36, "film's_density_g/cm³": 6.57}, "site": "cell 4, site 165, an O that was chosen beside its cell's widest void", "cell's_gap_eV": {"r²SCAN": 1.03, "HSE06": 2.08, "DD-PBE0": 2.76, "HISS": 2.98, "HSE06, relaxed": 2.14}, "charges": [{"charge": "0", "starting_structures": "33, of which 10 went to another place or bonding", "hydrogen_is": "H₂", "hydrogen": [{"nearest_O_Å": 2.396, "other_H_Å": 0.751, "Bader_charge_e": -0.06}, {"nearest_O_Å": 2.311, "other_H_Å": 0.751, "Bader_charge_e": 0.04}], "from_the_chosen_site_Å": 2.65, "film's_change": {"furthest_move": "O by 0.16 Å"}, "atoms_within_3.5_Å_xyz": "H -0.25 -0.12 0.25; H 0.25 0.12 -0.25; In 1.31 -2.32 0.10; O 1.87 1.44 -1.25; O 2.38 -0.77 0.93; O 0.27 -2.13 -1.64; O -0.69 2.51 -0.76; O -2.18 -1.51 0.56; In 1.14 2.68 0.41; O 1.06 1.70 2.28; In -1.76 -2.03 -1.41; Ga -2.71 0.00 1.40; O -1.48 0.28 2.77; O -2.19 -0.33 -2.47; In 1.74 -0.37 2.86; In -2.46 1.61 -1.70", "H's_wavenumbers_cm⁻¹": [4238, 665, 518, 441, 408, 281], "formation_energy_eV": {"r²SCAN": 0.11, "HSE06": 0.22, "DD-PBE0": 0.22, "HISS": 0.16, "HSE06, relaxed": 0.23}, "a_lower_form_one_hop_away": {"hop": "from H₂ to one H on metal and a hydroxyl", "barrier_in_r²SCAN_eV": 0.38, "formation_energy_eV": {"r²SCAN": -0.73, "HSE06": -0.7, "DD-PBE0": -0.72, "HISS": -0.79, "HSE06, relaxed": -0.74}}, "to_add_for_a_free_energy_eV": {"for its H, against 0.05 bar of H₂": {"100 °C": 0.61, "250 °C": 0.82, "400 °C": 1.03}}}], "note_on_the_runs": "A run of rough relaxations has up to four, with the time of all and the steps of the longest.", "run_times": ["rough r²SCAN relaxations of a search, in our DFT code, 10 runs (177 to 179 atoms): 62 to 643 s each on 8 vCPUs (AMD EPYC).", "relaxations with a learned potential, and not DFT (179 atoms): 8 s on one shared H100.", "r²SCAN relaxation and single point, in our DFT code (179 atoms): 302 s on 8 vCPUs (AMD EPYC).", "single points in HSE06, DD-PBE0, HISS, with the search for lower states, in our DFT code, 2 runs (177 to 179 atoms): 41 to 42 s each on one H200.", "HSE06 relaxation and single point, in our DFT code, 2 runs (177 to 179 atoms): 23 to 24 s each on one H200.", "r²SCAN force constants by finite differences, in our DFT code (179 atoms): 359 s on 8 vCPUs (AMD EPYC).", "the molecule H₂ in each method, in our DFT code (2 atoms): 65 s on one H200.", "rough r²SCAN relaxations of a search, in our DFT code (177 atoms): 9 s on one H200.", "r²SCAN relaxation and single point, in our DFT code (177 atoms): 12 s on one H200.", "single points in r²SCAN, HSE06, DD-PBE0, HISS, with the search for lower states, in our DFT code (177 atoms): 141 s on one H200.", "single points in HSE06, with the search for lower states, in our DFT code (177 atoms): 43 s on one H200."]}